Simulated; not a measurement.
{"formula": "Na8Cu5O10", "space_group": "Cm", "property": "a calculation that gave no result", "of": {"calculation": "the phonons' Boltzmann equation", "settings": {"functional": "r2SCAN", "temperature": 300, "grain": 100}}, "method": {"name": "the phonons' Boltzmann equation, for the crystal as relaxed in r²SCAN", "program": "dft"}, "notes": ["The remaining notes are on the crystal's structure and ground state.", "r²SCAN can choose the wrong magnetic order, or give one to a crystal that really has none."], "caution": "The crystal's structure or ground state is in some doubt; see the notes after the results.", "structure": {"cell": {"a": 8.219, "b": 13.892, "c": 5.648, "beta": 111.67}, "sites": [["Na", "2a", 0, 0, 0], ["Na", "2a", 0.4305, 0, 0.9373], ["Na", "4b", 0.1119, 0.1337, 0.6834], ["Na", "4b", 0.1728, 0.3881, 0.7212], ["Na", "4b", 0.4386, 0.2195, 0.94], ["Cu", "2a", 0.323, 0, 0.364], ["Cu", "4b", 0.2912, 0.4006, 0.304], ["Cu", "4b", 0.2991, 0.1989, 0.3342], ["O", "2a", 0.7342, 0, 0.0511], ["O", "2a", 0.8732, 0, 0.56], ["O", "4b", 0.2361, 0.29, 0.08], ["O", "4b", 0.263, 0.0996, 0.1064], ["O", "4b", 0.3391, 0.2994, 0.5553], ["O", "4b", 0.3648, 0.108, 0.5936]], "relaxed_in": "r²SCAN", "starting_structure": "a calculated one from the Materials Project"}, "ground_state": {"method": "r²SCAN", "program": "dft", "energy_above_hull_meV_per_atom": 0, "magnetic_order": "antiferromagnetic"}, "notes_on_the_results": {"notes": ["The conductivity isn't settled, since in 5 of the 35 pairs of displaced supercells the electrons settled with other magnetic moments than the crystal's at rest.", "The remaining notes are on the crystal's structure and ground state.", "Without a U, the gap in r²SCAN of a compound with moments on an open d shell can be several times too narrow."]}, "run_times": {"this_calculation": ["Drawing of randomly displaced supercells: 8 s on 4 vCPUs (AMD EPYC).", "r²SCAN single point, 73 runs (spin-polarised): from 62 s (138 atoms, 2×2×2 k-mesh) to 60 min (230 atoms, 15 k-points) on 16 vCPUs, summing to 8.4 h.", "r²SCAN single point (230 atoms, 9 k-points, spin-polarised): 52 min on 32 vCPUs (Intel Xeon).", "Together these used 162 vCPU-hours."]}}